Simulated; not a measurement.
{"formula": "NaTl3Np2Te6", "space_group": "C2/m", "property": "refractive index and optical absorption", "method": {"name": "r²SCAN+rVV10 by independent particles, moved to HSE06's gap, without excitons, local fields, phonons or spin–orbit coupling", "program": "dft", "known_error": "We have no test on magnets, and in our tests on 54 other crystals with direct gaps over 1.2 eV, it missed the refractive index measured below the gap by 3% on average."}, "notes": ["Spin–orbit coupling, which is left out, splits a partly filled f shell, and may change the gap and this spectrum markedly.", "The onsets share the error of HSE06's gap. We have no test on such magnets, and in our tests on four magnetic dioxides of actinides HSE06 missed the measured gap by 0.3 eV on average.", "Coordinates of k are in the reciprocal axes of the conventional cell.", "The remaining notes are on the crystal's structure and ground state.", "A partly filled 5f shell has several states in r²SCAN, and a calculation can end in one that is up to 0.1 eV per atom above the lowest, with another gap and another ranking of the magnetic orders.", "The ground state's moments on neptunium are the spins alone, without the orbital moments that spin–orbit coupling brings. The real moments on neptunium, and their order, may be quite different, or they may vanish.", "With moments on an open 5f shell, the gap in r²SCAN+rVV10 was typically one to two thirds of HSE06's in our tests, both without spin–orbit coupling, which may narrow them.", "With spin–orbit coupling a gap in r²SCAN+rVV10 is usually too narrow, so it needn't be nearer the real one than the gap without.", "r²SCAN+rVV10 can choose the wrong magnetic order, or give one to a crystal that really has none."], "values": {"refractive_index_at_long_wavelengths": 3.17, "electronic_permittivity": 10.0, "refractive_index_at_589_nm": 3.1, "refractive_index_at_589_nm_by_polarisation": {"along b": 3.1, "nearly perpendicular to the bc plane": 3.05, "at 5° from c": 3.2}, "birefringence_at_long_wavelengths": 0.136, "birefringence_at_589_nm": 0.152, "abbe_number": null, "onset_of_direct_absorption_at_1_per_μm_eV": 1.33, "onset_above_band_gap_eV": 0.23, "onset_of_direct_absorption_at_10_per_μm_eV": 1.55, "direct_absorption_at_589_nm_per_μm": 20, "efficiency_of_an_ideal_solar_cell_0.5_μm_thick_by_direct_absorption_percent": 26.0}, "structure": {"cell": {"a": 7.755, "b": 13.37, "c": 8.409, "beta": 107.61}, "sites": [["Na", "2a", 0, 0, 0], ["Tl", "2d", 0, 0.5, 0.5], ["Tl", "4h", 0, 0.159, 0.5], ["Np", "4g", 0, 0.3318, 0], ["Te", "4i", 0.2804, 0, 0.7895], ["Te", "8j", 0.249, 0.3235, 0.7774]], "relaxed_in": "r²SCAN+rVV10", "starting_structure": "a calculated one from the Alexandria database"}, "ground_state": {"method": "r²SCAN+rVV10", "program": "dft", "energy_above_hull_meV_per_atom": 37, "magnetic_order": "antiferromagnetic"}, "notes_on_the_results": {"notes": ["Every transition is moved up by 0.46 eV, which makes the least direct gap 1.28 eV, as in HSE06. The band gap in HSE06 is 1.10 eV, and without phonons nothing is absorbed between the two.", "The transition across r²SCAN+rVV10's least direct gap, at the zone-boundary point k = (0, 1, 0), is weak: its Kane energy 2|p|²/m is 0.03 eV, as a mean over polarisations. That is summed over the 2 transitions within about 0.03 eV of the lowest. The first transition at that point whose mean Kane energy is 1 eV or more lies 2.18 eV higher.", "The polarisations' onsets lie close together: their spread, from where one reaches 1 per μm to where all do, is 0.02 eV.", "Up to 8 eV, the mean ε₂, smoothed by 0.1 eV, has peaks of 6.0 at 1.9 eV and 16 at 4.8 eV.", "Light of 589 nm lies above the direct gap, so the index there is the real part of a complex one, which we haven't tested and which can change fast with the wavelength. The mean index doesn't rise from 656 nm to 486, where it is 3.34 and 3.17, so it has no Abbe number.", "Sunlight (AM1.5G) offers 44.3 mA/cm² above the band gap of 1.10 eV, of which a film 500 nm thick on a mirror, with no reflection at its front, absorbs 35.4 by direct transitions. With only the radiative loss of a perfect absorber with that gap, a film's efficiency would be 26.0%.", "In a magnet one shift for all transitions is crude, and those within an ion's own shell, which colour many such crystals, are missing. With Tl and Np, spin–orbit coupling could lower the edge by anything from almost nothing to about 1.2 eV, and no value from this spectrum is corrected for that. If p, d or f levels of Tl, Np and Te form a band edge, spin–orbit coupling mixes them, which can brighten a weak or forbidden transition, though not one that parity forbids. r²SCAN+rVV10 misplaces the f levels of Np, so the transitions from or to them are unreliable."]}, "run_times": {"this_property": ["HSE06 single point with band energies, 2 runs (12 atoms, 3×3×3 k-mesh, bands at 9 k-points, spin-polarised): 13 to 37 min each on 16 vCPUs (Intel Xeon).", "PBEsol+U single point, 2 runs (12 atoms, 8 k-points, spin-polarised): 23 s to 5.0 min each on 4 vCPUs (Intel Xeon).", "PBEsol+U search for the lowest filling of the orbitals (12 atoms, 8 k-points, spin-polarised, light settings): 8.2 min on 4 vCPUs (Intel Xeon).", "r²SCAN+rVV10 single point with independent-particle optics, 2 runs (12 atoms, 100 k-points, spin-polarised): 3.7 min (1 k-point for the optics, 45 empty bands) and 20 min (96 empty bands, k·p interpolation between the k-points) on 16 vCPUs (Intel Xeon).", "Together these used 21 vCPU-hours."]}}